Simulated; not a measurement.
{"formula": "C6H7IO3", "space_group": "P2_1", "property": "relaxed structure and formation energy", "method": {"name": "r²SCAN+rVV10", "program": "dft", "known_error": "On molecular and organic crystals with hydrogen in our tests, none with a Hubbard U, it put 14 formation energies 0.1 eV per atom below their measured enthalpies, and made volumes 5% too small, on average. Its competing phases and elements may have used any of our builds. Put on one zero, their energies agreed within 0.13 meV per atom in nine of ten, but about one magnetic run in fifty ended in another state."}, "notes": ["The values with spin–orbit coupling rest on a further run, with no atom moved. All the others leave it out.", "The hull is built from a list of measured and predicted phases of these elements, in the same method. Most of those were relaxed by a learned potential and then loosely by DFT, which in a few left the potential's cell as it was.", "The formation energy leaves out zero-point energy, which matters with so much hydrogen.", "The cohesive energy is relative to free atoms, and not to free molecules.", "An organic compound can lie far above the hull and still keep, since its bonds change only over high barriers.", "The groups are judged by their atoms' distances, and leave out bonds to metals.", "A label such as C1 counts that element's sites, in the structure's order.", "The formation energy is relative to graphite, H₂ molecules, O₂ molecules and solid I₂.", "Our list of phases has no other structure of this formula, so none was compared.", "In a crystal of molecules, the gap in r²SCAN+rVV10 was typically 35 to 45% narrower than by G₀W₀ in our tests."], "values": {"formation_energy_eV_per_atom": -0.336, "energy_above_hull_meV_per_atom": 261, "cohesive_energy_eV_per_atom": 4.61, "band_gap_eV": 2.78, "gap_is_direct": true, "least_direct_gap_eV": 2.78, "density_g_per_cm3": 2.36, "volume_Å3_per_atom": 10.53, "magnetic_order": "none", "formation_energy_with_spin_orbit_eV_per_atom": -0.335, "band_gap_with_spin_orbit_eV": 2.72, "least_direct_gap_with_spin_orbit_eV": 2.72, "covalent_groups_of_non_metals_per_formula_unit": {"C6H7IO3": 1}, "dimensions_of_bonding": 0, "is_polar": true, "nearest_neighbours_Å": {"H–O": 0.98, "C–H": 1.08, "C–O": 1.24, "C–C": 1.35, "C–I": 2.09}, "neighbours": {"C1 and C2": "1 H at 1.09 to 1.10 Å, 1 O at 1.40 to 1.42 Å and 2 C at 1.51 to 1.53 Å", "C3": "2 H at 1.09 and 1.10 Å (107° apart) and 2 C at 1.50 and 1.52 Å (C–C–C 113°)", "C4": "2 C at 1.35 and 1.51 Å (123° apart) and 1 I at 2.09 Å", "C5": "1 O at 1.24 Å and 2 C at 1.45 and 1.50 Å", "C6": "1 H at 1.08 Å and 2 C at 1.35 and 1.45 Å (C–C–C 121°)", "H1 and H5": "1 O at 0.98 Å, facing 1 O at 1.78 to 1.82 Å (O–H···O 161 to 172°)", "H2, H3, H4, H6 and H7": "1 C at 1.08 to 1.10 Å", "O1 and O2": "1 H at 0.98 Å and 1 C at 1.40 to 1.42 Å", "O3": "1 C at 1.24 Å", "I": "1 C at 2.09 Å"}, "lowest_mixture_of_other_formulas": [{"formula": "(H3O)I·2H2O", "space_group": "Cc", "share_of_atoms": 0.647, "formation_energy_eV_per_atom": -0.923, "structure_is_by_analogy": true}, {"formula": "C", "share_of_atoms": 0.353}], "energy_above_that_mixture_meV_per_atom": 261}, "measured": ["Measured at 298 K: a = 6.368 Å, b = 7.456 Å, c = 8.308 Å and β = 100.83° (Boyd et al., Chemical Communications, 2009; COD 7104547). The relaxed volume is 7.6% smaller. In the measured cell, the relaxed fractional coordinates put every atom but H within 0.14 Å of its measured place, and every H within 0.31 Å. A measured place of H is often rough, above all where it was found with X-rays, which hardly see H and put it too near the atom that it is bonded to.", "Measured: volume 11.40 Å³/atom (298 K, diffraction)."], "structure": {"cell": {"a": 6.2, "b": 7.218, "c": 8.13, "beta": 100.29}, "sites": [["C", "2a", 0.0046, 0, 0.2349], ["C", "2a", 0.1018, 0.9335, 0.4116], ["C", "2a", 0.1705, 0.9791, 0.1189], ["C", "2a", 0.3184, 0.0297, 0.4706], ["C", "2a", 0.3894, 0.0641, 0.1869], ["C", "2a", 0.4529, 0.0824, 0.3665], ["H", "2a", 0.0266, 0.3654, 0.3957], ["H", "2a", 0.1066, 0.0366, -0.0044], ["H", "2a", 0.1375, 0.7845, 0.4019], ["H", "2a", 0.1392, 0.4142, 0.8102], ["H", "2a", 0.2194, 0.6904, 0.8109], ["H", "2a", 0.2004, 0.8312, 0.1003], ["H", "2a", 0.3858, 0.6381, 0.5874], ["O", "2a", 0.0528, 0.4596, 0.4836], ["O", "2a", 0.0629, 0.6883, 0.7611], ["O", "2a", 0.4853, 0.6153, 0.907], ["I", "2a", 0.4129, 0.0702, 0.7276]], "relaxed_in": "r²SCAN+rVV10", "before_relaxation": {"source": "a measured one from the Crystallography Open Database", "space_group": "P2_1", "cell": {"a": 6.368, "b": 7.456, "c": 8.308, "beta": 100.83}, "sites": [["C", "2a", 0.0021, 0, 0.2407], ["C", "2a", 0.098, 0.9352, 0.416], ["C", "2a", 0.1658, 0.9726, 0.1275], ["C", "2a", 0.3117, 0.0297, 0.475], ["C", "2a", 0.3807, 0.0609, 0.195], ["C", "2a", 0.4434, 0.0777, 0.3738], ["H", "2a", 0.0591, 0.3843, 0.4208], ["H", "2a", 0.1085, 0.0226, 0.0204], ["H", "2a", 0.1231, 0.8057, 0.4132], ["H", "2a", 0.1257, 0.4287, 0.8014], ["H", "2a", 0.1867, 0.6927, 0.7889], ["H", "2a", 0.1874, 0.8452, 0.1139], ["H", "2a", 0.4221, 0.6229, 0.5819], ["O", "2a", 0.0559, 0.4693, 0.4829], ["O", "2a", 0.0569, 0.6835, 0.7592], ["O", "2a", 0.4959, 0.6059, 0.8961], ["I", "2a", 0.4067, 0.0661, 0.729]]}}, "notes_on_the_results": {"notes": ["DFT reaches this structure both by itself and after a learned potential has taken the relaxation's first steps. No distortion of lower symmetry was looked for, except any that an order of spins or orbitals brings, so the crystal may be unstable against one.", "Its volume ends 8% smaller than in the measured structure from which it began. The calculation leaves out thermal and zero-point expansion.", "The strongest bonds, judged by their lengths, form separate C₆H₇O₃I groups, and the shortest contact between those is H–O at 1.78 Å. Between atoms other than H it is O–O at 2.73 Å.", "The relaxed crystal is itself among the listed phases, and the Materials Project or the COD lists a sample in its space group.", "No moments survive from a start with parallel spins.", "The band gap is direct, at the zone-boundary point k = (0.5, 0, −0.5). Here k is in the reciprocal axes of the conventional cell."]}, "run_times": {"relaxation_and_ground_state": ["The learned potential PET-MAD, first guess at the structure, which DFT may not use (34 atoms): 27 s on 4 vCPUs (AMD EPYC).", "r²SCAN+rVV10 single point, 2 runs (34 atoms, 24 k-points, spin-polarised): 11 to 12 s each on 16 vCPUs (AMD EPYC).", "r²SCAN+rVV10 single point (34 atoms, 24 k-points): 15 s on 4 vCPUs (AMD EPYC).", "r²SCAN+rVV10 relaxation, 4 runs (34 atoms): from 18 s (120 k-points, 2 steps) to 38 s (24 k-points, 13 steps) on 16 vCPUs (AMD EPYC), summing to 1.7 min.", "r²SCAN+rVV10 single point with band energies, 3 runs (34 atoms, 30 k-points): from 11 s (bands at 32 k-points) to 20 s (bands at 74 k-points) on 16 vCPUs (AMD EPYC), summing to 44 s.", "r²SCAN+rVV10+SOC single point with band energies (34 atoms, 24 k-points, bands at 12 k-points): 23 s on 16 vCPUs (AMD EPYC).", "Together these used 53 vCPU-minutes."]}}